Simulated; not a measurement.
{"formula": "K2AlF5", "space_group": "P4/mmm", "property": "band gap", "method": {"name": "HSE06, without phonons or spin–orbit coupling, but for the values that name the coupling", "program": "dft"}, "notes": ["The remaining notes are on the crystal's structure and ground state.", "A real form can lie above another if it is made at high pressure or temperature. DFT can also misrank two forms, as r²SCAN puts rutile above anatase, and hcp Co above bcc."], "caution": "The crystal's structure or ground state is in some doubt; see the notes after the results.", "values": {"band_gap_eV": 8.66, "gap_type": "indirect", "valence_top_at": "Z", "conduction_bottom_at": "Γ", "least_direct_gap_eV": 8.7, "least_direct_gap_at": "Γ", "band_gap_with_spin_orbit_eV": 8.66}, "structure": {"cell": {"a": 5.901, "c": 3.69}, "sites": [["K", "2e", 0, 0.5, 0.5], ["Al", "1a", 0, 0, 0], ["F", "1b", 0, 0, 0.5], ["F", "4j", 0.2142, 0.2142, 0]], "relaxed_in": "r²SCAN", "starting_structure": "a measured one from the Crystallography Open Database"}, "ground_state": {"method": "r²SCAN", "program": "dft", "energy_above_hull_meV_per_atom": 10, "band_gap_eV": 7.44, "magnetic_order": "none"}, "notes_on_the_results": {"notes": ["Spin–orbit coupling doesn't change the gap in r²SCAN on this structure, and so is taken not to change HSE06's.", "The remaining notes are on the crystal's structure and ground state.", "The crystal lies 10 meV per atom above another structure of this formula, one built by analogy with a form of K₂FeF₅, in space group Pnma."], "on_the_method": {"known_error": "In our tests on 19 halides to which it gave over 6 eV, HSE06 was 2 eV narrower than the measured gap on average."}}, "run_times": {"this_property": ["HSE06 single point with band energies (8 atoms, 54 k-points, bands at 6 k-points): 9 s on 16 vCPUs (AMD EPYC).", "r²SCAN+SOC single point with band energies (8 atoms, 72 k-points, with a search for the band edges over many further k-points): 6 s on 16 vCPUs (AMD EPYC).", "Together these used 4.0 vCPU-minutes.", "Of these, the runs added for a study of the band edges with spin–orbit coupling (methods run: r²SCAN+SOC) used 96 vCPU-seconds.", "A calculation may also rest on runs that weren't added for it."]}}